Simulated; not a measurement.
{"formula": "Mn3F10", "space_group": "P-1", "property": "orbital make-up of the electronic states", "method": {"name": "r²SCAN+U (U = 1.7 eV on Mn), with Löwdin's projections of the states", "program": "our DFT code", "known_error": "In our tests on eleven compounds of Cr to Ni, VASP's U, which acts on other orbitals than our DFT code's, gave the d states 1 to 9 points more of the valence edge, in one made the lowest empty state another band's, and moved the d states' centre up by up to 0.4 eV and the anion's p down by up to 0.6 in the five where those were compared, while another choice of orbitals often changes a share by 10 to 60% of itself."}, "notes": ["Our DFT code projects the states on free atoms' orbitals, made orthogonal by Löwdin's method, and our own script averages over energy, so counts and shares are approximate.", "A shell's centre is the mean energy of the middle 80% of its filled states, over all its element's atoms, and its marks are the means around their 10% and 90% points. Its count includes its share of the bonds, so a formally empty shell has one too.", "What a shell has below the lowest energy that is counted, as in the 2s bands of N, O and F, is left out, so its count can be short.", "Energies are from the valence-band top, and states are counted down to −12 eV. A shell may have gaps between its marks, so its centre is a mean and needn't be a level. Weight in a distant band can pull a mark far out, and the centre too.", "The U lowers the filled states of the shell that it acts on and raises the empty ones, so these figures depend on its size.", "The shares of the highest filled and the lowest empty state are means over any states that are degenerate with them. Those within 0.3 eV can differ, since a flatter band nearby can outweigh that state.", "The rest of the states lies in shells that aren't named, such as most elements' outer s, or in no orbital, as between the atoms. Most metals' empty p shells aren't projected on, so their neighbours' counts and shares take in part of that weight.", "The remaining notes are on the crystal's structure and ground state.", "In our tests on five chlorides and bromides, the gap in r²SCAN with a U was up to 1.5 eV too narrow. We have tested no fluoride, whose gap may be several eV too narrow.", "r²SCAN+U can choose the wrong magnetic order, or give one to a crystal that really has none."], "caution": "The crystal's structure or ground state is in some doubt; see the notes after the results.", "structure": {"cell": {"a": 6.231, "b": 7.494, "c": 9.498, "alpha": 111.33, "beta": 108.66, "gamma": 92.2}, "sites": [["Mn", "2i", 0.0688, 0.4845, 0.662], ["Mn", "2i", 0.1933, 0.0288, 0.8817], ["Mn", "2i", 0.2547, 0.9845, 0.4941], ["F", "1a", 0, 0, 0], ["F", "1d", 0.5, 0, 0], ["F", "2i", 0.0081, 0.2057, 0.5456], ["F", "2i", 0.0945, 0.5471, 0.2318], ["F", "2i", 0.1142, 0.9648, 0.2867], ["F", "2i", 0.1149, 0.7472, 0.759], ["F", "2i", 0.1952, 0.507, 0.508], ["F", "2i", 0.2519, 0.2767, 0.9776], ["F", "2i", 0.3314, 0.0245, 0.7079], ["F", "2i", 0.3284, 0.4686, 0.7847], ["F", "2i", 0.5123, 0.8223, 0.4625]], "relaxed_in": "r²SCAN+U (U = 1.7 eV on Mn)", "starting_structure": "a calculated one from the Materials Project"}, "values": {"filled_shells": {"Mn 3d": {"electrons_per_atom": 4.7, "centre_eV": -4.75, "lower_mark_eV": -7.3, "upper_mark_eV": -1.9}, "F 2p": {"electrons_per_atom": 5.6, "centre_eV": -4.48, "lower_mark_eV": -6.9, "upper_mark_eV": -2.5}}, "shares_within_0.3_eV_of_the_valence_band_top_percent": {"Mn 3d": 56, "F 2p": 41, "the rest": 3}, "shares_within_0.3_eV_of_the_conduction_band_bottom_percent": {"Mn 3d": 65, "F 2p": 29, "the rest": 6}, "shares_of_the_highest_filled_state_percent": {"Mn 3d": 54, "F 2p": 44, "the rest": 2}, "shares_of_the_lowest_empty_state_percent": {"Mn 3d": 66, "F 2p": 27, "the rest": 7}}, "ground_state": {"method": "r²SCAN+U", "program": "our DFT code", "energy_above_hull_meV_per_atom": 89, "magnetic_order": "antiferromagnetic"}, "notes_on_the_results": {"notes": ["The remaining notes are on the crystal's structure and ground state.", "The electrons with a U may settle in several states, and this is the lowest that a search found in this cell."]}, "run_times": {"this_property": ["Our DFT code, r²SCAN+U single point with density of states (52 atoms, 60 k-points, 280-point k-mesh for the density of states, spin-polarised): 24 min on 16 vCPUs (AMD EPYC)."]}}